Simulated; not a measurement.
{"formula": "Cs2Co2PaO6", "space_group": "P2_1/m", "property": "magnetic ground state among collinear orders", "method": {"name": "r²SCAN+U (U = 2.3 eV on Co)", "program": "dft", "known_error": "On oxides and halides with a U in our tests, it told rightly whether a magnet has a net moment or is an antiferromagnet in 158 of 184, missed measured ordered moments by 0.3 μB on average, and gave an order to 10 of 11 that really have none."}, "notes": ["The moments are spins alone, and a site's is that within a sphere whose radius is about 0.4 of its atom's shortest bond.", "A label such as Co1 counts that element's sites, in the structure's order.", "The values with spin–orbit coupling rest on a further run, with no atom moved and the spins started along c. All the others leave it out.", "Few compounds of Pa have been made, so a missing competing phase is likelier than usual.", "In our tests on oxides, the gap in r²SCAN with a U missed measured ones by 0.5 eV on average, and was about as often too wide as too narrow.", "With a U, an order of the d orbitals can distort a crystal far more than it really does."], "caution": "Some of these results are doubtful; see the notes after them.", "structure": {"cell": {"a": 7.311, "b": 6.125, "c": 9.542, "beta": 101.76}, "sites": [["Cs", "2e", 0.171, 0.25, 0.0354], ["Cs", "2e", 0.3208, 0.25, 0.4598], ["Co", "2e", 0.5595, 0.25, 0.8444], ["Co", "2e", 0.9393, 0.25, 0.6466], ["Pa", "2e", 0.7533, 0.25, 0.2511], ["O", "2e", 0.719, 0.25, 0.0107], ["O", "2e", 0.766, 0.25, 0.4781], ["O", "4f", 0.0437, 0.5029, 0.7415], ["O", "4f", 0.4761, 0.5013, 0.7649]], "relaxed_in": "r²SCAN+U (U = 2.3 eV on Co)", "starting_structure": "a calculated one from the Alexandria database"}, "values": {"magnetic_order": "ferrimagnetic", "kind_of_order_is_decided_in_this_method": true, "net_moment_μB_per_formula_unit": 1.0, "magnetisation_T": 0.056, "site_moments_μB": {"Co1": 2.71, "Co2": -2.38, "O1": 0.26, "O2": -0.09, "O3": -0.06, "O4": 0.26}, "with_spin_orbit": {"sizes_of_spin_moments_μB": {"Co": {"from": 2.38, "to": 2.71}, "O": {"from": 0.06, "to": 0.26}}, "net_spin_moment_μB_per_formula_unit": 0.99}, "without_it_on_the_same_k_points": {"sizes_of_spin_moments_μB": {"Co": {"from": 2.38, "to": 2.71}, "O": {"from": 0.06, "to": 0.26}}, "net_spin_moment_μB_per_formula_unit": 1.0}, "list_of_orders_from_another_structure_or_filling": [{"order": "spins opposed in all of the Co–Co pairs at 3.66 Å, all at 4.42 Å and all at 4.54 Å", "energy_meV_per_magnetic_atom": -74}, {"order": "spins opposed in all of the Co–Co pairs at 3.66 Å, all at 4.42 Å and none at 4.54 Å", "energy_meV_per_magnetic_atom": -67}, {"order": "the ground state's order (spins opposed in all of the Co–Co pairs at 3.66 Å, none at 4.42 Å and all at 4.54 Å)", "energy_meV_per_magnetic_atom": -58}, {"order": "spins opposed in none of the Co–Co pairs at 3.66 Å, all at 4.42 Å and all at 4.54 Å", "energy_meV_per_magnetic_atom": -21}, {"order": "parallel spins", "energy_meV_per_magnetic_atom": 0}]}, "ground_state": {"method": "r²SCAN+U", "program": "dft", "energy_above_hull_meV_per_atom": 79}, "notes_on_the_results": {"notes": ["By their coarse meshes of k-points, the list's energies can be several meV off.", "The runs in the list of orders had another structure, spin state or filling of the orbitals than the ground state, so their energies don't measure the coupling of its spins.", "The crystal's relaxation began in space group R-3m with 11 atoms in the primitive cell, and didn't keep that symmetry.", "Spins are opposed in all of the Co1–Co2 pairs at 3.66 Å and in none of the Co2–Co2 pairs at 4.36 Å.", "This is the lowest state found from 23 collinear starts. The list's distances and energies, per Co, are from rougher runs with fewer k-points, on one structure close to the final one. With the two compared states relaxed and with the full k-points, this state lies 11.3 meV per Co below parallel spins. The order that is lowest in the list ends 7.3 meV per Co above this one. The list leaves out further states, from −15.4 up. In the list, the states at −21 and 0 are metals.", "Parallel spins gain 150 meV per Co by a distortion that changes the crystal's symmetry, to which an opposed order led, and the comparison allows for that.", "The electrons with a U may settle in several states, and this is the lowest that a search found in this cell. The orbitals with a U have less symmetry than the starting structure, and the atoms were free to follow. A run that starts from free atoms' orbitals, with high parallel spins, ends instead in another insulating state. Before DFT's relaxation, which may have begun from a structure that a learned potential had relaxed, that lies 55 meV per atom above the lowest state that a search of the orbitals finds."]}}